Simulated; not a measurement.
{"series": "The ions of RuF₂₋ₙClₙ, in the gas", "what_changes": "the number of F ligands that Cl replaces, n", "about": "These values are gathered from the members' own records, and the series may have further members that aren't given here. A pair of members is compared in the methods that have both. The methods disagree on it if two put it in opposite orders, each by more than any stated margin, and it's otherwise too close to tell if one is within that margin. Signs are counted likewise. A percentage is null where the mean size is within the margin. Agreement between methods doesn't show that they're right.", "quantities": [{"quantity": "the vertical ionisation energy, in eV", "methods_and_checks": ["Single points in PySCF, in a triple-zeta basis with diffuse functions (quadruple zeta for CCSD(T)), on ωB97X-D3(BJ) structures, with a shared spin–orbit shift and, unless the value is vertical, zero-point energy. A member may never have been made. The check that follows covers only the members that are marked as within it. On 24 measured vertical ionisation energies of transition metals' compounds (d⁰ and d¹⁰ halides and oxides, metallocenes and two carbonyls), ωB97M-V is off by a mean of 0.22 eV (2.3%), which passes the limit of 5% that was set beforehand, as do its trends."], "members": [{"member": "RuF2", "ωB97M-V": 10.5, "PBE0-D3(BJ)": 10.53, "r²SCAN-D4": 10.35, "B2GP-PLYP-D3(BJ)": 10.59, "CCSD(T)": 10.67}, {"member": "RuFCl", "ωB97M-V": 10.58, "PBE0-D3(BJ)": 10.29, "r²SCAN-D4": 10.04, "B2GP-PLYP-D3(BJ)": 10.35, "CCSD(T)": 10.31}, {"member": "RuCl2", "ωB97M-V": 10.28, "PBE0-D3(BJ)": 9.93, "r²SCAN-D4": 9.69, "B2GP-PLYP-D3(BJ)": 9.98, "CCSD(T)": 9.99}], "agreement": {"margin": 0.05, "all methods": {"on_each_member's_sign": {"agree": 3, "disagree": 0}, "on_each_pair's_order": {"agree": 2, "disagree": 1}}, "PBE0-D3(BJ) against ωB97M-V": {"on_each_member's_sign": {"agree": 3, "disagree": 0}, "on_each_pair's_order": {"agree": 2, "disagree": 1}, "mean_difference": -0.203, "mean_absolute_difference_as_percent_of_the_mean_size": 2.1, "mean_absolute_difference_in_changes_between_members_as_percent_of_their_mean_size": 126.7}, "r²SCAN-D4 against ωB97M-V": {"on_each_member's_sign": {"agree": 3, "disagree": 0}, "on_each_pair's_order": {"agree": 2, "disagree": 1}, "mean_difference": -0.427, "mean_absolute_difference_as_percent_of_the_mean_size": 4.1, "mean_absolute_difference_in_changes_between_members_as_percent_of_their_mean_size": 146.7}, "B2GP-PLYP-D3(BJ) against ωB97M-V": {"on_each_member's_sign": {"agree": 3, "disagree": 0}, "on_each_pair's_order": {"agree": 2, "disagree": 1}, "mean_difference": -0.147, "mean_absolute_difference_as_percent_of_the_mean_size": 2.0, "mean_absolute_difference_in_changes_between_members_as_percent_of_their_mean_size": 130.0}, "CCSD(T) against ωB97M-V": {"on_each_member's_sign": {"agree": 3, "disagree": 0}, "on_each_pair's_order": {"agree": 2, "disagree": 1}, "mean_difference": -0.13, "mean_absolute_difference_as_percent_of_the_mean_size": 2.3, "mean_absolute_difference_in_changes_between_members_as_percent_of_their_mean_size": 153.3}}}, {"quantity": "the adiabatic ionisation energy, in eV", "methods_and_checks": ["Single points in PySCF, in a triple-zeta basis with diffuse functions (quadruple zeta for CCSD(T)), on ωB97X-D3(BJ) structures, with a shared spin–orbit shift and, unless the value is vertical, zero-point energy. A member may never have been made. Each ion has the lowest form that any start reached. Other isomers weren't searched for, and may lie lower. The check that follows covers only the members that are marked as within it. On 23 measured adiabatic ionisation energies of transition metals' compounds (small oxides, carbonyls, Cp compounds and three monofluorides), ωB97M-V is off by a mean of 0.22 eV (2.9%), which passes the limit of 5% that was set beforehand, as do its trends."], "members": [{"member": "RuF2", "ωB97M-V": 10.29, "PBE0-D3(BJ)": 10.31, "r²SCAN-D4": 10.21, "B2GP-PLYP-D3(BJ)": 10.4, "CCSD(T)": 10.49}, {"member": "RuFCl", "ωB97M-V": 10.1, "PBE0-D3(BJ)": 10.01, "r²SCAN-D4": 9.8, "B2GP-PLYP-D3(BJ)": 10.06, "CCSD(T)": 10.16}, {"member": "RuCl2", "ωB97M-V": 9.78, "PBE0-D3(BJ)": 9.65, "r²SCAN-D4": 9.43, "B2GP-PLYP-D3(BJ)": 9.64, "CCSD(T)": 9.78}], "agreement": {"margin": 0.05, "all methods": {"on_each_member's_sign": {"agree": 3, "disagree": 0}, "on_each_pair's_order": {"agree": 3, "disagree": 0}}, "PBE0-D3(BJ) against ωB97M-V": {"on_each_member's_sign": {"agree": 3, "disagree": 0}, "on_each_pair's_order": {"agree": 3, "disagree": 0}, "mean_difference": -0.0667, "mean_absolute_difference_as_percent_of_the_mean_size": 0.8, "mean_absolute_difference_in_changes_between_members_as_percent_of_their_mean_size": 29.4}, "r²SCAN-D4 against ωB97M-V": {"on_each_member's_sign": {"agree": 3, "disagree": 0}, "on_each_pair's_order": {"agree": 3, "disagree": 0}, "mean_difference": -0.243, "mean_absolute_difference_as_percent_of_the_mean_size": 2.4, "mean_absolute_difference_in_changes_between_members_as_percent_of_their_mean_size": 52.9}, "B2GP-PLYP-D3(BJ) against ωB97M-V": {"on_each_member's_sign": {"agree": 3, "disagree": 0}, "on_each_pair's_order": {"agree": 3, "disagree": 0}, "mean_difference": -0.0233, "mean_absolute_difference_as_percent_of_the_mean_size": 1.0, "mean_absolute_difference_in_changes_between_members_as_percent_of_their_mean_size": 49.0}, "CCSD(T) against ωB97M-V": {"on_each_member's_sign": {"agree": 3, "disagree": 0}, "on_each_pair's_order": {"agree": 3, "disagree": 0}, "mean_difference": 0.0867, "mean_absolute_difference_as_percent_of_the_mean_size": 0.9, "mean_absolute_difference_in_changes_between_members_as_percent_of_their_mean_size": 39.2}}}, {"quantity": "the adiabatic electron affinity, in eV", "methods_and_checks": ["Single points in PySCF, in a triple-zeta basis with diffuse functions (quadruple zeta for CCSD(T)), on ωB97X-D3(BJ) structures, with a shared spin–orbit shift and, unless the value is vertical, zero-point energy. A member may never have been made. Each ion has the lowest form that any start reached. Other isomers weren't searched for, and may lie lower. The check that follows covers only the members that are marked as within it. On 36 measured adiabatic electron affinities of transition metals' compounds (mostly oxides and carbonyls, with only two halides), ωB97M-V is off by a mean of 0.20 eV (9.8%), which passes the limit of 12% that was set beforehand, as do its trends."], "members": [{"member": "RuF2", "ωB97M-V": 2.02, "PBE0-D3(BJ)": 1.82, "r²SCAN-D4": 1.88, "B2GP-PLYP-D3(BJ)": 2.0, "CCSD(T)": 2.01}, {"member": "RuFCl", "ωB97M-V": 2.36, "PBE0-D3(BJ)": 2.14, "r²SCAN-D4": 2.16, "B2GP-PLYP-D3(BJ)": 2.33, "CCSD(T)": 2.32}, {"member": "RuCl2", "ωB97M-V": 2.74, "PBE0-D3(BJ)": 2.48, "r²SCAN-D4": 2.47, "B2GP-PLYP-D3(BJ)": 2.67, "CCSD(T)": 2.65}], "agreement": {"margin": 0.05, "all methods": {"on_each_member's_sign": {"agree": 3, "disagree": 0}, "on_each_pair's_order": {"agree": 3, "disagree": 0}}, "PBE0-D3(BJ) against ωB97M-V": {"on_each_member's_sign": {"agree": 3, "disagree": 0}, "on_each_pair's_order": {"agree": 3, "disagree": 0}, "mean_difference": -0.227, "mean_absolute_difference_as_percent_of_the_mean_size": 9.6, "mean_absolute_difference_in_changes_between_members_as_percent_of_their_mean_size": 8.3}, "r²SCAN-D4 against ωB97M-V": {"on_each_member's_sign": {"agree": 3, "disagree": 0}, "on_each_pair's_order": {"agree": 3, "disagree": 0}, "mean_difference": -0.203, "mean_absolute_difference_as_percent_of_the_mean_size": 8.6, "mean_absolute_difference_in_changes_between_members_as_percent_of_their_mean_size": 18.1}, "B2GP-PLYP-D3(BJ) against ωB97M-V": {"on_each_member's_sign": {"agree": 3, "disagree": 0}, "on_each_pair's_order": {"agree": 3, "disagree": 0}, "mean_difference": -0.04, "mean_absolute_difference_as_percent_of_the_mean_size": 1.7, "mean_absolute_difference_in_changes_between_members_as_percent_of_their_mean_size": 6.9}, "CCSD(T) against ωB97M-V": {"on_each_member's_sign": {"agree": 3, "disagree": 0}, "on_each_pair's_order": {"agree": 3, "disagree": 0}, "mean_difference": -0.0467, "mean_absolute_difference_as_percent_of_the_mean_size": 2.0, "mean_absolute_difference_in_changes_between_members_as_percent_of_their_mean_size": 11.1}}}, {"quantity": "the peak of the total cross section for ionisation by electrons, in Å²", "methods_and_checks": ["The binary-encounter-Bethe (BEB) model, on PySCF's Hartree–Fock orbitals with its threshold moved to DFT's ionisation energy, or on G₀W₀'s levels from ωB97X-D3(BJ). Both have core potentials beyond Ne. On 1 measured peak cross section of a transition metal's compound, BEB on Hartree–Fock's levels is off by 0.30 Å² (2.0%), but that is too few to judge."], "members": [{"member": "RuF2", "BEB on Hartree–Fock's levels": 6.28, "BEB on G₀W₀'s levels": 7.77}, {"member": "RuFCl", "BEB on Hartree–Fock's levels": 8.34, "BEB on G₀W₀'s levels": 9.85}, {"member": "RuCl2", "BEB on Hartree–Fock's levels": 10.7, "BEB on G₀W₀'s levels": 12.4}], "agreement": {"BEB on G₀W₀'s levels against BEB on Hartree–Fock's levels": {"on_each_member's_sign": {"agree": 3, "disagree": 0}, "on_each_pair's_order": {"agree": 3, "disagree": 0}, "mean_difference": 1.57, "mean_absolute_difference_as_percent_of_the_mean_size": 18.6, "mean_absolute_difference_in_changes_between_members_as_percent_of_their_mean_size": 4.8}}}, {"quantity": "the mean static electronic polarisability, in Å³", "methods_and_checks": ["ωB97M-V without its VV10 term, in PySCF, with all electrons in x2c-TZVPPall and diffuse functions. The polarisability is the electronic part alone, from the dipole in small static fields. The check that follows covers only the members that are marked as within it. On 16 measured polarisabilities (of hydrides, halides, three metallocenes and OsO4), ωB97M-V is off by a mean of 0.31 Å³ (3.6%), which passes the limit of 6% that was set beforehand, as do its trends."], "members": [{"member": "RuF2", "ωB97M-V": 4.79}, {"member": "RuFCl", "ωB97M-V": 7.1}, {"member": "RuCl2", "ωB97M-V": 9.79}]}]}